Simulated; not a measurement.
{"formula": "Sc2Pt2Ga3Si", "space_group": "Cm", "property": "orbital make-up of the electronic states", "method": {"name": "r²SCAN, with Löwdin's projections of the states", "program": "our DFT code", "known_error": "In our tests on 61 crystals, our DFT code and VASP agreed within 0.05 eV on a centre and 1 point on a share nine times in ten, but another choice of orbitals often changes a share by 10 to 60% of itself, and typically moves a centre by 0.1 eV, or by 0.3 for an early metal's d and 0.7 for a metal's p."}, "notes": ["Our DFT code projects the states on free atoms' orbitals, made orthogonal by Löwdin's method, and our own script averages over energy, so counts and shares are approximate.", "A shell's centre is the mean energy of the middle 80% of its filled states, over all its element's atoms, and its marks are the means around their 10% and 90% points. Its count includes its share of the bonds, so a formally empty shell has one too.", "Energies are from the Fermi level, and states are counted down to −12 eV, or −17 for Sc 3d, Ga 4s, Ga 4p and Si 3p. A shell may have gaps between its marks, so its centre is a mean and needn't be a level. Weight in a distant band can pull a mark far out, and the centre too.", "Densities of states are of both spins, and are converged to about 5%, except beside narrow peaks and in dips. Those at the Fermi level are averaged over about 0.1 eV, so beside a steep edge they take in its tail.", "The rest of the states lies in shells that aren't named, such as most elements' outer s, or in no orbital, as between the atoms. Most metals' empty p shells aren't projected on, so their neighbours' counts and shares take in part of that weight.", "The d shell of Sc is wide enough to take in part of the neighbours' states, so its weight in the filled states and at the Fermi level can be too high.", "These states are calculated without spin–orbit coupling, which would split Pt 5d."], "values": {"filled_shells": {"Sc 3d": {"electrons_per_atom": 1.9, "centre_eV": -2.42, "lower_mark_eV": -6.8, "upper_mark_eV": -0.4}, "Pt 5d": {"electrons_per_atom": 8.9, "centre_eV": -4.38, "lower_mark_eV": -6.1, "upper_mark_eV": -2.5}, "Ga 4s": {"electrons_per_atom": 1.1, "centre_eV": -7.37, "lower_mark_eV": -10.3, "upper_mark_eV": -2.5}, "Ga 4p": {"electrons_per_atom": 2.4, "centre_eV": -3.82, "lower_mark_eV": -8.4, "upper_mark_eV": -0.9}, "Si 3p": {"electrons_per_atom": 2.9, "centre_eV": -4.32, "lower_mark_eV": -7.9, "upper_mark_eV": -1.2}}, "states_at_the_fermi_level_per_eV_per_atom": 0.24, "mean_states_per_eV_per_atom_in_ranges_from_the_fermi_level": {"−1.5 to 0 eV": 0.4, "−0.3 to 0 eV": 0.25, "0 to 0.3 eV": 0.2, "0 to 1.5 eV": 0.45}, "shares_at_the_fermi_level_percent": {"Sc 3d": 49, "Ga 4p": 23, "Pt 5d": 12, "Si 3p": 6, "Ga 4s": 2, "the rest": 8}, "states_at_the_fermi_level_per_eV_per_atom_of_its_element": {"Sc 3d": 0.48, "Pt 5d": 0.12, "Ga 4s": 0.012, "Ga 4p": 0.15, "Si 3p": 0.12}}, "structure": {"cell": {"a": 9.737, "b": 4.203, "c": 6.452, "beta": 90.67}, "sites": [["Sc", "2a", 0, 0, 0], ["Sc", "2a", 0.1664, 0, 0.5074], ["Pt", "2a", 0.2835, 0, 0.9856], ["Pt", "2a", 0.877, 0, 0.5093], ["Ga", "2a", 0.4512, 0, 0.2966], ["Ga", "2a", 0.467, 0, 0.702], ["Ga", "2a", 0.7089, 0, 0.2033], ["Si", "2a", 0.7186, 0, 0.8016]], "relaxed_in": "r²SCAN", "starting_structure": "a calculated one from the Open Quantum Materials Database"}, "ground_state": {"method": "r²SCAN", "program": "our DFT code", "energy_above_hull_meV_per_atom": 11, "magnetic_order": "none"}, "notes_on_the_results": {"notes": ["Within 1.5 eV of the Fermi level the density of states, per eV and atom and averaged over about 0.1 eV, is highest (0.72) at +1.40 eV. Within 1.5 eV of the Fermi level it is lowest (0.17) at +0.25 eV."]}, "run_times": {"this_property": ["Our DFT code, r²SCAN single point with density of states (8 atoms, 486 k-points, 2,890-point k-mesh for the density of states): 60 s on 16 vCPUs (AMD EPYC)."]}}